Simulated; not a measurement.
{"formula": "Li4Fe3Sb(PO4)4", "space_group": "P1", "property": "Mössbauer parameters", "of": {"nucleus": "121Sb"}, "method": {"name": "r²SCAN", "program": "dft", "known_error": "In our tests its isomer shifts missed 16 measured ones by 0.5 mm/s on average, and its quadrupole couplings missed 83 measured ones of various elements, three of them Sb's, by 10% in the median."}, "notes": ["The parameters are for atoms at rest. Velocities are for the γ ray of 37.13 keV. They are calculated without the U, on the structure and in the magnetic order that r²SCAN+U gave. The coupling is eQVzz, for the ground level's tabulated quadrupole moment Q of −543 mb (Stone, IAEA, INDC(NDS)-0833, 2021).", "The hyperfine field rests on the calculated magnetic order, leaves out its orbital and dipolar parts, and isn't given as a value. At Sb in Pd₂MnSb it was 15% too large (Phys. Rev. C 13, OSTI 7362589).", "The isomer shift is against InSb, from the density at the nucleus by a straight line that is fitted to the measured shifts of 16 sites. In our tests that line put InSb itself at +0.47 mm/s, and not at zero. How well it ranks similar crystals hasn't been tested.", "Spin–orbit coupling is left out, which can move the gradients at and beside Sb. In our tests it moved some heavy elements' by next to nothing, and Bi's in Bi₂Se₃ by over half.", "The gradients are those of the magnetic state, whose order, uneven filling of the orbitals or slight distortion can give a site a gradient or an asymmetry that the structure's symmetry forbids.", "The remaining notes are on the crystal's structure and ground state.", "In our tests on oxides, the gap in r²SCAN with a U missed measured ones by 0.5 eV on average, and was about as often too wide as too narrow.", "r²SCAN+U can choose the wrong magnetic order, or give one to a crystal that really has none.", "With a U, an order of the d orbitals can distort a crystal far more than it really does."], "caution": "The crystal's structure or ground state is in some doubt; see the notes after the results.", "values": {"sites": {"Sb": {"isomer_shift_mm_per_s": -7.13, "quadrupole_coupling_mm_per_s": 22.25, "Vzz_1e21_V_per_m2": -50.7, "asymmetry": 0.57, "Vzz_axis": "at 88° to its shortest bond (to O)", "contact_hyperfine_field_T": null}}}, "structure": {"cell": {"a": 4.755, "b": 6.023, "c": 11.131, "alpha": 98, "beta": 97.66, "gamma": 90.25}, "sites": [["Li", "1a", 0, 0, 0], ["Li", "1a", 0.0061, 0.5237, 0.021], ["Li", "1a", 0.6527, 0.6378, 0.4876], ["Li", "1a", 0.6708, 0.1182, 0.4692], ["Fe", "1a", 0.1172, 0.3277, 0.2752], ["Fe", "1a", 0.2044, 0.9336, 0.681], ["Fe", "1a", 0.5942, 0.8121, 0.2131], ["Sb", "1a", 0.5817, 0.3042, 0.7744], ["P", "1a", 0.068, 0.4095, 0.5722], ["P", "1a", 0.206, 0.858, 0.391], ["P", "1a", 0.4059, 0.7397, 0.9257], ["P", "1a", 0.6181, 0.2836, 0.1014], ["O", "1a", 0.2537, 0.9195, 0.8561], ["O", "1a", 0.2907, 0.5036, 0.8555], ["O", "1a", 0.2948, 0.7673, 0.051], ["O", "1a", 0.2985, 0.2848, 0.1008], ["O", "1a", 0.3179, 0.6377, 0.3254], ["O", "1a", 0.3213, 0.0451, 0.3261], ["O", "1a", 0.3721, 0.8913, 0.5222], ["O", "1a", 0.3968, 0.4089, 0.5875], ["O", "1a", 0.7165, 0.2487, 0.973], ["O", "1a", 0.7255, 0.7468, 0.9375], ["O", "1a", 0.7665, 0.0994, 0.1705], ["O", "1a", 0.7696, 0.5056, 0.1682], ["O", "1a", 0.8855, 0.8586, 0.389], ["O", "1a", 0.9256, 0.3717, 0.4374], ["O", "1a", 0.9607, 0.6341, 0.6295], ["O", "1a", 0.9623, 0.2042, 0.6269]], "relaxed_in": "r²SCAN+U (U = 2.5 eV on Fe)", "starting_structure": "a calculated one from the Alexandria database"}, "ground_state": {"method": "r²SCAN+U", "program": "dft", "energy_above_hull_meV_per_atom": 73, "magnetic_order": "ferrimagnetic"}, "notes_on_the_results": {"notes": ["At Sb the calculation gives a contact hyperfine field of +18.2 T, counted as positive along the crystal's net spin moment.", "By Löwdin's projections, Sb's valence shell holds 1.84 s and 2.03 p electrons, of which the p orbital along the axis of Vzz holds 1.00 electrons, and the two across it 0.51 each on average. These counts move charge from anions to cations, so they compare only between sites with like neighbours, and to about 0.03 electron. In our tests such counts followed large changes of a gradient, but not always those of about 10%. In a few test crystals an s electron was worth about −19 mm/s of shift, and a p electron +1.", "The remaining notes are on the crystal's structure and ground state.", "The crystal's relaxation began in space group Pm with 28 atoms in the primitive cell, and didn't keep that symmetry.", "The electrons with a U may settle in several states, and this is the lowest that a search found in this cell."]}, "run_times": {"this_property": ["r²SCAN single point, 3 runs (56 atoms, spin-polarised): from 2.0 min (18 k-points) to 9.5 min (75 k-points) on 16 vCPUs (Intel Xeon), summing to 19 min.", "r²SCAN single point with electric field gradients (56 atoms, 75 k-points, spin-polarised): 5.1 min on 16 vCPUs (Intel Xeon).", "Together these used 6.4 vCPU-hours."]}}